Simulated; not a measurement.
{"formula": "YAgAu2Ga2", "space_group": "P-3m1", "property": "orbital make-up of the electronic states", "method": {"name": "r²SCAN, with Löwdin's projections of the states", "program": "our DFT code", "known_error": "In our tests on 61 crystals, our DFT code and VASP agreed within 0.05 eV on a centre and 1 point on a share nine times in ten, but another choice of orbitals often changes a share by 10 to 60% of itself, and typically moves a centre by 0.1 eV, or by 0.3 for an early metal's d and 0.7 for a metal's p."}, "notes": ["Our DFT code projects the states on free atoms' orbitals, made orthogonal by Löwdin's method, and our own script averages over energy, so counts and shares are approximate.", "A shell's centre is the mean energy of the middle 80% of its filled states, over all its element's atoms, and its marks are the means around their 10% and 90% points. Its count includes its share of the bonds, so a formally empty shell has one too.", "Energies are from the Fermi level, and states are counted down to −12 eV, or −17 for Y 4d, Ga 4s and Ga 4p. A shell may have gaps between its marks, so its centre is a mean and needn't be a level. Weight in a distant band can pull a mark far out, and the centre too.", "Densities of states are of both spins, and are converged to about 5%, except beside narrow peaks and in dips. Those at the Fermi level are averaged over about 0.1 eV, so beside a steep edge they take in its tail.", "The rest of the states lies in shells that aren't named, such as most elements' outer s, or in no orbital, as between the atoms. Most metals' empty p shells aren't projected on, so their neighbours' counts and shares take in part of that weight.", "The d shell of Y is wide enough to take in part of the neighbours' states, so its weight in the filled states and at the Fermi level can be too high.", "These states are calculated without spin–orbit coupling, which would split Au 5d."], "values": {"filled_shells": {"Y 4d": {"electrons_per_atom": 2.1, "centre_eV": -2.77, "lower_mark_eV": -7.0, "upper_mark_eV": -0.3}, "Ag 4d": {"electrons_per_atom": 9.8, "centre_eV": -5.1, "lower_mark_eV": -6.4, "upper_mark_eV": -3.9}, "Au 5d": {"electrons_per_atom": 9.5, "centre_eV": -5.3, "lower_mark_eV": -6.5, "upper_mark_eV": -4.0}, "Ga 4s": {"electrons_per_atom": 1.3, "centre_eV": -6.8, "lower_mark_eV": -9.2, "upper_mark_eV": -1.8}, "Ga 4p": {"electrons_per_atom": 2.5, "centre_eV": -3.39, "lower_mark_eV": -6.9, "upper_mark_eV": -0.5}}, "states_at_the_fermi_level_per_eV_per_atom": 0.44, "mean_states_per_eV_per_atom_in_ranges_from_the_fermi_level": {"−1.5 to 0 eV": 0.37, "−0.3 to 0 eV": 0.42, "0 to 0.3 eV": 0.44, "0 to 1.5 eV": 0.37}, "shares_at_the_fermi_level_percent": {"Ga 4p": 40, "Y 4d": 34, "Au 5d": 9, "Ga 4s": 3, "Ag 4d": 3, "the rest": 11}, "states_at_the_fermi_level_per_eV_per_atom_of_its_element": {"Y 4d": 0.88, "Ag 4d": 0.073, "Au 5d": 0.12, "Ga 4s": 0.044, "Ga 4p": 0.53}}, "structure": {"cell": {"a": 4.442, "c": 6.693}, "sites": [["Y", "1a", 0, 0, 0], ["Ag", "1b", 0, 0, 0.5], ["Au", "2d", "1/3", "2/3", 0.2686], ["Ga", "2d", "1/3", "2/3", 0.7084]], "relaxed_in": "r²SCAN", "starting_structure": "a calculated one from the Alexandria database"}, "ground_state": {"method": "r²SCAN", "program": "our DFT code", "energy_above_hull_meV_per_atom": 23, "magnetic_order": "none"}, "notes_on_the_results": {"notes": ["Within 1.5 eV of the Fermi level the density of states, per eV and atom and averaged over about 0.1 eV, is highest (0.49) at +0.35 eV. Within 1.5 eV of the Fermi level it is lowest (0.28) at +0.95 eV."]}, "run_times": {"this_property": ["Our DFT code, r²SCAN single point with density of states (6 atoms, 486 k-points, 2,890-point k-mesh for the density of states): 13 s on 16 vCPUs (AMD EPYC)."]}}